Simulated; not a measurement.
{"formula": "Ti4VSiSb2", "space_group": "I4/mcm", "property": "Mössbauer parameters", "of": {"nucleus": "121Sb"}, "method": {"name": "r²SCAN", "program": "dft", "known_error": "In our tests its isomer shifts missed 16 measured ones by 0.5 mm/s on average, and its quadrupole couplings missed 83 measured ones of various elements, three of them Sb's, by 10% in the median."}, "notes": ["The parameters are for atoms at rest. Velocities are for the γ ray of 37.13 keV. The coupling is eQVzz, for the ground level's tabulated quadrupole moment Q of −543 mb (Stone, IAEA, INDC(NDS)-0833, 2021).", "The hyperfine field rests on the calculated magnetic order, leaves out its orbital and dipolar parts, and isn't given as a value. At Sb in Pd₂MnSb it was 15% too large (Phys. Rev. C 13, OSTI 7362589).", "The isomer shift is against InSb, from the density at the nucleus by a straight line that is fitted to the measured shifts of 16 sites. In our tests that line put InSb itself at +0.47 mm/s, and not at zero. How well it ranks similar crystals hasn't been tested.", "Spin–orbit coupling is left out, which can move the gradients at and beside Sb. In our tests it moved some heavy elements' by next to nothing, and Bi's in Bi₂Se₃ by over half.", "The gradients are those of the magnetic state, whose order, uneven filling of the orbitals or slight distortion can give a site a gradient or an asymmetry that the structure's symmetry forbids.", "A range runs over a site's atoms, which the magnetic state makes differ."], "caution": "The crystal's structure or ground state is in some doubt; see the notes after the results.", "structure": {"cell": {"a": 10.336, "c": 5.064}, "sites": [["Ti", "16k", 0.0743, 0.2101, 0], ["V", "4b", 0, 0.5, 0.25], ["Si", "4a", 0, 0, 0.25], ["Sb", "8h", 0.1615, 0.6615, 0]], "relaxed_in": "r²SCAN", "starting_structure": "a calculated one, made by putting other elements into a structure from the Materials Project or the Crystallography Open Database and relaxing it with the learned potential PET-OMat"}, "values": {"sites": {"Sb": {"isomer_shift_mm_per_s": 2.38, "quadrupole_coupling_mm_per_s": -4.91, "Vzz_1e21_V_per_m2": 11.2, "asymmetry": {"from": 0.5, "to": 0.52}, "Vzz_axis": "along c", "contact_hyperfine_field_T": null}}}, "ground_state": {"method": "r²SCAN", "program": "dft", "energy_above_hull_meV_per_atom": 0, "magnetic_order": "antiferromagnetic"}, "notes_on_the_results": {"notes": ["At Sb the calculation gives a contact hyperfine field of zero.", "By Löwdin's projections, Sb's valence shell holds 1.51 s and 3.86 p electrons, of which the p orbital along the axis of Vzz holds 1.26 electrons, and the two across it 1.30 each on average. These counts move charge from anions to cations, so they compare only between sites with like neighbours, and to about 0.03 electron. In our tests an imbalance of under 0.2 electron followed the gradient poorly. In a few test crystals an s electron was worth about −19 mm/s of shift, and a p electron +1.", "The remaining notes are on the crystal's structure and ground state.", "Only some starts reach its moments, and DFT often gives such a metal moments that the real one lacks, so this one's may not be real."]}, "run_times": {"this_property": ["r²SCAN single point with electric field gradients, 2 runs (32 atoms, spin-polarised): 65 s (96 k-points) and 77 s (180 k-points) on 16 vCPUs (AMD EPYC).", "r²SCAN single point (32 atoms, 180 k-points, spin-polarised): 1.7 min on 16 vCPUs (AMD EPYC).", "Together these used 65 vCPU-minutes."]}}